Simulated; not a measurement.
{"formula": "Li2MgBr4", "space_group": "Cmmm", "property": "dielectric response", "method": {"name": "r²SCAN perturbation theory, at 0 K", "program": "dft", "known_error": "In our tests against measurements, in r²SCAN, electronic permittivities of main-group and closed-shell compounds were typically 4% too high (65 crystals), and static ones under 20 were 4% off (85, mostly measured at room temperature)."}, "notes": ["The indices and the reflectance, at normal incidence, hold well below the gap and above the vibrations, and the polarisability is by Clausius and Mossotti's relation. A single permittivity is a mean over directions, and the single index and the reflectance follow from the mean electronic permittivity. The principal indices are listed lowest first, and the birefringence is their spread.", "Tensors have x along a and y in the plane of a and b, and a Born tensor is that of the atom at its site's listed position, with a row for each direction of the field. An element's sites are numbered in the structure's order.", "The listed frequencies are harmonic, at Γ and transverse, with each degenerate set given once. Stability away from Γ wasn't calculated.", "The remaining notes are on the crystal's structure and ground state.", "The gap of a halide in r²SCAN is typically 25 to 35% too narrow, by our tests."], "caution": "The crystal's structure or ground state is in some doubt; see the notes after the results.", "values": {"static_permittivity": 9.86, "electronic_permittivity": 3.15, "ionic_permittivity": 6.72, "refractive_index": 1.77, "principal_refractive_indices": [1.757, 1.774, 1.791], "birefringence": 0.034, "reflectance_below_the_gap": 0.078, "electronic_polarisability_Å3_per_formula_unit": 16.5, "static_permittivity_tensor": [[9.27, 0, 0], [0, 9.89, 0], [0, 0, 10.4]], "electronic_permittivity_tensor": [[3.09, 0, 0], [0, 3.15, 0], [0, 0, 3.21]], "born_charges_e": [{"site": "Li", "mean": 1.22, "tensor": [[1.23, -0.22, 0], [-0.22, 1.22, 0], [0, 0, 1.22]]}, {"site": "Mg", "mean": 2.04, "tensor": [[1.75, 0, 0], [0, 2.04, 0], [0, 0, 2.34]]}, {"site": "Br1", "mean": -1.1, "tensor": [[-0.94, 0, 0], [0, -1.18, 0], [0, 0, -1.17]]}, {"site": "Br2", "mean": -1.15, "tensor": [[-1.17, 0, 0], [0, -1.07, 0], [0, 0, -1.22]]}], "infrared_active_frequencies_cm-1": [79, 84, 121, 154, 161, 163, 186, 202, 202, 317, 339], "permittivity_that_each_adds": [0.01, 0.0, 0.0, 1.01, 1.69, 1.86, 1.0, 0.55, 0.55, 0.04, 0.01], "other_optical_frequencies_cm-1": [67, 72, 86, 101, 130, 145, 181], "highest_polar_longitudinal_frequency_cm-1": 343}, "structure": {"cell": {"a": 7.791, "b": 11.025, "c": 3.864}, "sites": [["Li", "4e", 0.25, 0.25, 0], ["Mg", "2c", 0.5, 0, 0.5], ["Br", "4g", 0.2615, 0, 0], ["Br", "4j", 0, 0.2579, 0.5]], "relaxed_in": "r²SCAN", "starting_structure": "a calculated one from the Materials Project"}, "ground_state": {"method": "r²SCAN", "program": "dft", "energy_above_hull_meV_per_atom": 2, "magnetic_order": "none"}, "notes_on_the_results": {"notes": ["Of the 6.72 that the ions add to the mean permittivity, 1.86 comes from the vibration at 163 cm⁻¹ (kinetic energy 92% Li), 1.69 from that at 161 cm⁻¹ (90% Li) and 1.01 from that at 154 cm⁻¹ (83% Li and 14% Br). The polar vibrations' mean frequency, weighted by what each adds and taken over inverse squares, is 169 cm⁻¹.", "The lowest optical vibration's kinetic energy is 100% Br, and the highest one's 73% Li and 26% Mg.", "The structure's symmetry forbids piezoelectricity.", "The remaining notes are on the crystal's structure and ground state.", "Learned potentials relaxed some other structures of this formula and put them higher, and DFT didn't calculate them, so one may still be lower."]}, "run_times": {"this_property": ["r²SCAN DFPT Γ-point phonons, permittivity and Born charges with their ground state (7 atoms, 54 k-points, further k-points of its own for the field's response): 15 s on 16 vCPUs (AMD EPYC)."]}}